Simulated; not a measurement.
{"formula": "SrPd3Si", "space_group": "P4/nmm", "property": "orbital make-up of the electronic states", "method": {"name": "r²SCAN, with Löwdin's projections of the states", "program": "our DFT code", "known_error": "In our tests on 61 crystals, our DFT code and VASP agreed within 0.05 eV on a centre and 1 point on a share nine times in ten, but another choice of orbitals often changes a share by 10 to 60% of itself, and typically moves a centre by 0.1 eV, or by 0.3 for an early metal's d and 0.7 for a metal's p."}, "notes": ["Our DFT code projects the states on free atoms' orbitals, made orthogonal by Löwdin's method, and our own script averages over energy, so counts and shares are approximate.", "A shell's centre is the mean energy of the middle 80% of its filled states, over all its element's atoms, and its marks are the means around their 10% and 90% points. Its count includes its share of the bonds, so a formally empty shell has one too.", "Energies are from the Fermi level, and states are counted down to −12 eV, or −17 for Si 3p. A shell may have gaps between its marks, so its centre is a mean and needn't be a level. Weight in a distant band can pull a mark far out, and the centre too.", "Densities of states are of both spins, and are converged to about 5%, except beside narrow peaks and in dips. Those at the Fermi level are averaged over about 0.1 eV, so beside a steep edge they take in its tail.", "The rest of the states lies in shells that aren't named, such as most elements' outer s, or in no orbital, as between the atoms. Most metals' empty p shells aren't projected on, so their neighbours' counts and shares take in part of that weight.", "The empty d shell of Sr is projected on for the shares, and not for the counts.", "The d shell of Sr is wide enough to take in part of the neighbours' states, so its weight at the Fermi level can be too high."], "caution": "The crystal's structure or ground state is in some doubt; see the notes after the results.", "values": {"filled_shells": {"Pd 4d": {"electrons_per_atom": 9.4, "centre_eV": -3.02, "lower_mark_eV": -4.6, "upper_mark_eV": -1.6}, "Si 3p": {"electrons_per_atom": 3.0, "centre_eV": -3.29, "lower_mark_eV": -5.4, "upper_mark_eV": -0.4}}, "states_at_the_fermi_level_per_eV_per_atom": 0.33, "mean_states_per_eV_per_atom_in_ranges_from_the_fermi_level": {"−1.5 to 0 eV": 0.53, "−0.3 to 0 eV": 0.37, "0 to 0.3 eV": 0.33, "0 to 1.5 eV": 0.33}, "shares_at_the_fermi_level_percent": {"Pd 4d": 35, "Si 3p": 33, "Sr 4d": 11, "the rest": 21}, "states_at_the_fermi_level_per_eV_per_atom_of_its_element": {"Sr 4d": 0.18, "Pd 4d": 0.19, "Si 3p": 0.53}}, "structure": {"origin_choice": 2, "cell": {"a": 5.983, "c": 5.283}, "sites": [["Sr", "2a", 0.75, 0.25, 0], ["Pd", "2c", 0.25, 0.25, 0.1578], ["Pd", "4e", 0, 0, 0.5], ["Si", "2c", 0.25, 0.25, 0.7213]], "relaxed_in": "r²SCAN", "starting_structure": "a calculated one, made by putting other elements into a structure from the Materials Project or the Crystallography Open Database and relaxing it with the learned potential PET-OMat"}, "ground_state": {"method": "r²SCAN", "program": "our DFT code", "energy_above_hull_meV_per_atom": 50, "magnetic_order": "none"}, "notes_on_the_results": {"notes": ["Within 1.5 eV of the Fermi level the density of states, per eV and atom and averaged over about 0.1 eV, is highest (1.12) at −1.45 eV. Within 1.5 eV of the Fermi level it is lowest (0.14) at +1.20 eV.", "The remaining notes are on the crystal's structure and ground state.", "The crystal lies 50 meV per atom above another structure of this formula, one built by analogy with a form of SrPd₃P, in space group P4mm."]}, "run_times": {"this_property": ["Our DFT code, r²SCAN single point with density of states, 2 runs (10 atoms, 252 k-points, 1,573-point k-mesh for the density of states): 12 to 13 s each on 16 vCPUs (AMD EPYC).", "Of these, the runs added for the analysis of the shells (methods run: r²SCAN) used 3.2 vCPU-minutes.", "Of these, the runs added for the analysis of the Fermi level (methods run: r²SCAN) used 3.5 vCPU-minutes.", "A calculation may also rest on runs that weren't added for it."]}}